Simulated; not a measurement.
{"title": "Cl* + H* → HCl(g), at two neighbouring atoms of a step's edge (Ge–Cl and Ge–H) on otherwise H-covered Si(001)-2×1 with unrebonded SB steps", "sort": "recombinative desorption", "process": "epitaxy on Si from the vapour, or its doping, pretreatment or contamination", "equation": "Cl* + H* → HCl(g)", "surface": "H-covered Si(001)-2×1 with unrebonded SB steps: a strip of the top layer, three dimers long, that repeats every eight surface spacings. The steps cross its dimer rows, and each atom of their edges keeps a dangling bond. Each dangling bond bears H, except at the reacting site. The site is two neighbouring atoms of a step's edge (Ge and Ge), of which the first bears Cl and the second H. In the equation, * marks a group on the surface.", "series": [{"series": "recombinative desorption, as the face changes (reaction: Cl* + H* → HCl(g); crystal: Si; cover of the other sites: H; site's atoms: Ge and Ge)", "what_changes": "the face", "here": "(001)-2×1 with unrebonded SB steps, at two neighbouring atoms of a step's edge (Ge–Cl and Ge–H)"}, {"series": "recombinative desorption, as the site's atoms change (reaction: Cl* + H* → HCl(g); crystal: Si; face: (001)-2×1 with unrebonded SB steps; cover of the other sites: H; site: two neighbouring atoms of a step's edge)", "what_changes": "the site's atoms", "here": "at two neighbouring atoms of a step's edge (Ge–Cl and Ge–H)"}, {"series": "recombinative desorption, as the reaction changes (crystal: Si; face: (001)-2×1 with unrebonded SB steps; cover of the other sites: H; site: two neighbouring atoms of a step's edge; site's atoms: Ge and Ge)", "what_changes": "the reaction", "here": "Cl* + H* → HCl(g), at two neighbouring atoms of a step's edge (Ge–Cl and Ge–H)"}], "method": {"slab": "The slab has 7 atomic layers, and was built at the bulk's r²SCAN+rVV10 lattice constants. Its lowest two layers are held, as is the underside's ending of H. The top's reconstruction and cover were chosen, and weren't tested against others. For this record DFT relaxed all but the 128 held atoms of the slab's 304 (Ge₂Si₂₀₂H₉₉Cl), in a periodic cell of 15.37 by 30.75 Å at 90° (4.73 nm²) that is 22.5 Å high.", "dft": "Plane-wave PAW DFT in our DFT code, with a cutoff of 510 eV (around which the plane waves fade out), the single k-point (0.25, 0.25), Gaussian smearing of 0.02 eV and a dipole correction. Each gas is one molecule in a box, at the same cutoff. Structures were converged on r²SCAN+rVV10's own forces, to 0.03 eV/Å unless a doubt says otherwise, by our optimiser, in which a learned potential only chooses the next point. Each energy is then a single point with a search for lower electronic states, magnetic ones included. The values in HSE06-D3(BJ), rev-vdW-DF2 and RPBE are such single points on r²SCAN+rVV10's structures, and not those methods' own minima or saddles. RPBE has no dispersion term, so can put a state that dispersion binds, as it does a large adsorbed molecule, far too high.", "search": "Paths were searched with the potential PET-MAD (PET-MAD-S 1.6, learned from r²SCAN without spin), with D3(BJ) added. From 1 choice of reacting atoms it relaxed 95 poses with the bonds half made, tried to climb from 1 of them to saddles, and drove the bonds from 10 other starts, and found 11 paths, repeats included. 2 of the lowest paths were then tried in DFT. The record gives one that runs downhill from the gas if there is one, and otherwise the lowest, preferring those without side reactions. Each saddle has a negative curvature in DFT, and was followed down on both sides. A lower path, or another reaction altogether, may exist.", "clusters": "A value “on a cluster” is the slab's in HSE06-D3(BJ), plus the named method's less HSE06-D3(BJ)'s on H13ClGe2Si5, which is cut from each structure around the reacting atoms, with H on its 10 cut bonds. A gas is its own cluster. Those runs are our DFT code's, all-electron and scalar-relativistic, with the functionals in x2c-TZVPPall with added diffuse functions, and with no counterpoise correction. CCSD(T) is on restricted Hartree–Fock orbitals, with a frozen core and frozen natural orbitals, in x2c-TZVPPall, and MP2 adds the step to x2c-QZVPPall with diffuse functions, without extrapolating. Whatever the cluster leaves out, such as most of a molecule's binding by dispersion, stays the hybrid's. As a test of the cut, the change from r²SCAN+rVV10 to HSE06-D3(BJ) in the barrier differs by 0.01 eV between cluster and slab, or 1% of that value.", "zero_point_terms": "They are harmonic, from the vibrations of 11 atoms at and around the reacting bonds, with all the others held. Each is for r²SCAN+rVV10's own states, and needn't suit a method whose value is between others.", "warnings": "The optimiser's points go through the program's interface for dynamics, which can warn of a trajectory's energy whenever the search jumps to an unrelated structure. A real change of electronic state at a given structure shows against its single point, and is then listed as a doubt."}, "known_errors": ["This sort of step missed our check against measurements. Against 6 measured barriers to the desorption of H₂ from Si, Ge and diamond, and of HCl and HBr from Ge, with zero-point terms added and the lowest of our mechanisms for each, r²SCAN+rVV10 was off by 0.33 eV on average (15% of their mean size), and too high in 4. On the same structures the error was 0.34 eV (15%) in HSE06-D3(BJ), 0.43 eV (19%) in rev-vdW-DF2, 0.49 eV (21%) in RPBE. Of 8 differences over 0.3 eV between those cases, r²SCAN+rVV10 had the right sign in 8, and was off by 0.63 eV (39%) on average. Most of the references rest on desorption peaks with an assumed prefactor, and are uncertain by about 15%. The largest misses, on diamond, are each for one mechanism. ", "In 94 random steps of this kind, a second search with two to four times the tries found a path more than 0.1 eV lower, or one with no barrier, in 6, where barriers averaged 1.0 eV. Six slower ones hadn't ended, and neither search can find a mechanism that wasn't among its routes.", "On our structures, mostly of non-metals, VASP's single points repeated 133 of r²SCAN+rVV10's barriers to 0.008 eV on average (1% of their mean size), and 159 reaction energies to 0.012 eV (1%). A finer k-mesh moved such values by under 0.01 eV on average (under 1%), and by 0.17 eV at most.", "Energies are electronic ones, extrapolated to no smearing, with no zero-point, thermal or entropy terms and no spin–orbit coupling. They hold for this slab and coverage, and the slab's size wasn't varied for this case."], "doubts": ["Some of these results are doubtful; see the notes after them."], "reacting_bonds": {"site_and_mechanism": "the two groups join and leave", "bonds_to_form": ["Cl304–H303"], "bonds_to_break": ["Ge28–H303"], "bonds_free_to_break_or_stay": ["Ge27–Cl304"]}, "outcome": "One saddle was found on the path. The path's largest rise is from the surface before the step to the products apart.", "values": [{"quantity": "barrier", "definition": "The energy of the saddle less that of the surface before the step.", "eV": {"r²SCAN+rVV10": 2.25, "CCSD(T) on a cluster": 2.31, "HSE06-D3(BJ)": 2.22, "rev-vdW-DF2": 1.97, "RPBE": 1.96, "ωB97M-V on a cluster": 2.23}, "agreement": "The slab's 3 methods with dispersion span 0.28 eV, or 12% of r²SCAN+rVV10's value.", "zero_point_term_to_add_eV": {"r²SCAN+rVV10": -0.04}}, {"quantity": "reverse barrier", "definition": "The energy of the saddle less that of the path's end.", "eV": {"r²SCAN+rVV10": 0.09, "CCSD(T) on a cluster": 0.08, "HSE06-D3(BJ)": 0.08, "rev-vdW-DF2": 0.11, "RPBE": 0.11, "ωB97M-V on a cluster": 0.08}, "agreement": "The slab's 3 methods with dispersion span 0.03 eV.", "zero_point_term_to_add_eV": {"r²SCAN+rVV10": -0.01}}, {"quantity": "largest rise", "definition": "Each method's own largest rise from one state to a later one, between the reactants and the products, among the states that it calculated. In r²SCAN+rVV10 it's from the surface before the step to the products apart.", "eV": {"r²SCAN+rVV10": 2.4, "CCSD(T) on a cluster": null, "HSE06-D3(BJ)": 2.44, "rev-vdW-DF2": 2.31, "RPBE": 1.96, "ωB97M-V on a cluster": null}, "agreement": "The slab's 3 methods with dispersion span 0.13 eV, or 5% of r²SCAN+rVV10's value.", "zero_point_term_to_add_eV": {"r²SCAN+rVV10": -0.06}}, {"quantity": "reaction energy", "definition": "The energy of the products apart less that of the surface before the step. It's negative where the step releases energy. The surface after is the lowest of 3 relaxed forms.", "eV": {"r²SCAN+rVV10": 2.4, "CCSD(T) on a cluster": null, "HSE06-D3(BJ)": 2.44, "rev-vdW-DF2": 2.31, "RPBE": 1.79, "ωB97M-V on a cluster": null}, "agreement": "The slab's 3 methods with dispersion agree on the sign, and span 0.13 eV, or 5% of r²SCAN+rVV10's value. RPBE, without dispersion, has the same sign as r²SCAN+rVV10.", "zero_point_term_to_add_eV": {"r²SCAN+rVV10": -0.06}}, {"quantity": "reaction energy before anything leaves", "definition": "The energy of the path's end less that of the surface before the step.", "eV": {"r²SCAN+rVV10": 2.16, "CCSD(T) on a cluster": 2.23, "HSE06-D3(BJ)": 2.14, "rev-vdW-DF2": 1.86, "RPBE": 1.85, "ωB97M-V on a cluster": 2.15}, "agreement": "The slab's 3 methods with dispersion agree on the sign, and span 0.30 eV, or 14% of r²SCAN+rVV10's value. RPBE, without dispersion, has the same sign as r²SCAN+rVV10.", "zero_point_term_to_add_eV": {"r²SCAN+rVV10": -0.03}}, {"quantity": "desorption energy of what leaves", "definition": "The energy of the products apart less that of the path's end. It includes the surface's relaxation afterwards, and no barrier to it was searched for.", "eV": {"r²SCAN+rVV10": 0.24, "CCSD(T) on a cluster": null, "HSE06-D3(BJ)": 0.3, "rev-vdW-DF2": 0.45, "RPBE": -0.06, "ωB97M-V on a cluster": null}, "agreement": "The slab's 3 methods with dispersion agree on the sign, and span 0.21 eV, or 88% of r²SCAN+rVV10's value. RPBE, without dispersion, has the opposite sign to r²SCAN+rVV10.", "zero_point_term_to_add_eV": {"r²SCAN+rVV10": -0.03}}], "rate_constants": {"about": "log₁₀ of rates in s⁻¹ over one saddle at one site, by harmonic transition-state theory. Each takes its method's energies, and r²SCAN+rVV10's quantum vibrations of the atoms that the zero-point terms cover, with those under 50 cm⁻¹ raised to that. The spread is that of the methods with dispersion. It isn't the whole error, since tunnelling, other paths, anharmonic motion and the other atoms' entropy are left out. None is given where a barrier is too low for the theory, or from a molecule that the method binds by under 3kT. They haven't been checked against measurements, and aren't rates of growth or etching.", "tables": [{"of": "From the surface before the step over the saddle. The products lie above this saddle, so the whole step can be far slower.", "rates": [{"celsius": 400, "log10_per_second": {"r²SCAN+rVV10": -2.7, "CCSD(T) on a cluster": -3.1, "HSE06-D3(BJ)": -2.5, "rev-vdW-DF2": -0.6, "RPBE": -0.5, "ωB97M-V on a cluster": -2.6}, "spread_in_decades": 2.5}, {"celsius": 600, "log10_per_second": {"r²SCAN+rVV10": 1.2, "CCSD(T) on a cluster": 0.9, "HSE06-D3(BJ)": 1.3, "rev-vdW-DF2": 2.8, "RPBE": 2.9, "ωB97M-V on a cluster": 1.3}, "spread_in_decades": 1.9}, {"celsius": 800, "log10_per_second": {"r²SCAN+rVV10": 3.6, "CCSD(T) on a cluster": 3.4, "HSE06-D3(BJ)": 3.8, "rev-vdW-DF2": 4.9, "RPBE": 5.0, "ωB97M-V on a cluster": 3.7}, "spread_in_decades": 1.5}, {"celsius": 1000, "log10_per_second": {"r²SCAN+rVV10": 5.3, "CCSD(T) on a cluster": 5.1, "HSE06-D3(BJ)": 5.4, "rev-vdW-DF2": 6.4, "RPBE": 6.4, "ωB97M-V on a cluster": 5.4}, "spread_in_decades": 1.3}]}]}, "notes": ["CCSD(T) on a cluster gave no energy for the surface after the step. A closed shell or a doublet on the cluster can't stand for the slab's spin.", "ωB97M-V on a cluster gave no energy for the surface after the step. A closed shell or a doublet on the cluster can't stand for the slab's spin."], "states": {"about": "All of these are r²SCAN+rVV10's, unless a key names another method. An atom's number is its place in the cell, and a bonded neighbour is any atom within about 1.3 times the sum of the covalent radii, which at a saddle can be a mere contact. Energies count from the surface before the step, with any arriving gas far away. An imaginary wavenumber is from DFT's curvature along a direction that the optimiser's model gave, so its size is a lower limit. Stiff vibrations are the harmonic ones above 1300 cm⁻¹, of the atoms around the reacting bonds alone. Bader's charges are left out where their basins were doubtful, and on a slab with covalent bonds between like atoms, where their signs can mislead. Löwdin's are on another scale, and are too positive by the electrons that their orbitals miss, as their mean shows. Atoms' moments are Hirshfeld's. A slab's gap and edges are those of the whole thin slab at its k-points, surface states and underside included, so they aren't the material's own. Those points omit Γ, so they can overstate even the slab's gap, and serve only to compare states. Where a molecule has no bound empty level, its LUMO is a state of its box. The dipole is the whole cell's, and is positive where its positive end is on top.", "in_order": [{"state": "the surface before the step", "is": "a minimum", "energy_eV": 0.0, "lengths_Å": {"Cl304–H303": 3.74, "Ge28–H303": 1.54, "Ge27–Cl304": 2.2}, "stiff_vibrations_per_cm": [2056, 2166, 2177], "bonded_neighbours_Å": {"Ge27": "Cl304 2.20, Si59 2.38, Si3 2.39, Si58 2.40", "Ge28": "H303 1.54, Si59 2.38, Si60 2.40, Si4 2.40", "H303": "Ge28 1.54", "Cl304": "Ge27 2.20"}, "loewdin_charges_e": {"Ge27": 0.23, "Ge28": 0.01, "H303": -0.01, "Cl304": -0.28, "mean of all atoms": 0.04}, "gap_eV": {"r²SCAN+rVV10": 1.97, "HSE06-D3(BJ)": 2.42}, "band_edges_from_the_vacuum_eV": {"r²SCAN+rVV10": {"highest_filled": -5.44, "lowest_empty": -3.47}, "HSE06-D3(BJ)": {"highest_filled": -5.69, "lowest_empty": -3.27}}, "dipole_e_Å": 0.32}, {"state": "the path's start", "is": "a minimum", "energy_eV": 0.0, "lengths_Å": {"Cl304–H303": 3.75, "Ge28–H303": 1.54, "Ge27–Cl304": 2.21}}, {"state": "the saddle", "is": "a saddle", "energy_eV": 2.25, "lengths_Å": {"Cl304–H303": 1.3, "Ge28–H303": 3.6, "Ge27–Cl304": 2.7}, "angles_deg": {"Ge28–H303–Cl304": 99, "Ge27–Cl304–H303": 99}, "imaginary_wavenumber_per_cm": 263, "stiff_vibrations_per_cm": [2134, 2159, 2752], "bonded_neighbours_Å": {"Ge27": "Si59 2.36, Si3 2.38, Si58 2.39, Cl304 2.70", "Ge28": "Si59 2.41, Si60 2.45, Si4 2.46", "H303": "Cl304 1.30", "Cl304": "H303 1.30, Ge27 2.70"}, "loewdin_charges_e": {"Ge27": 0.17, "Ge28": -0.28, "H303": 0.28, "Cl304": -0.02, "mean of all atoms": 0.04}, "gap_eV": {"r²SCAN+rVV10": 1.09, "HSE06-D3(BJ)": 1.48}, "dipole_e_Å": 0.48}, {"state": "the path's end", "is": "a minimum", "energy_eV": 2.16, "lengths_Å": {"Cl304–H303": 1.35, "Ge28–H303": 4.55, "Ge27–Cl304": 2.61}, "stiff_vibrations_per_cm": [2057, 2134, 2160], "bonded_neighbours_Å": {"Ge27": "Si59 2.37, Si3 2.39, Si58 2.39, Cl304 2.61", "Ge28": "Si59 2.41, Si60 2.45, Si4 2.46", "H303": "Cl304 1.35", "Cl304": "H303 1.35, Ge27 2.61"}, "loewdin_charges_e": {"Ge27": 0.17, "Ge28": -0.26, "H303": 0.25, "Cl304": -0.05, "mean of all atoms": 0.04}, "gap_eV": {"r²SCAN+rVV10": 1.17, "HSE06-D3(BJ)": 1.56}, "dipole_e_Å": 0.45}, {"state": "the surface after the step", "is": "a minimum", "stiff_vibrations_per_cm": [2159, 2166], "bonded_neighbours_Å": {"Ge27": "Si59 2.37, Si3 2.39, Si58 2.39", "Ge28": "Si59 2.37, Si4 2.39, Si60 2.39"}, "loewdin_charges_e": {"Ge27": -0.07, "Ge28": -0.07, "mean of all atoms": 0.04}, "moments_muB": {"cell": 2.0, "Ge27": 0.56, "Ge28": 0.56}, "gap_eV": {"r²SCAN+rVV10": 0.95, "HSE06-D3(BJ)": 1.32}, "band_edges_from_the_vacuum_eV": {"r²SCAN+rVV10": {"highest_filled": -5.02, "lowest_empty": -4.07}, "HSE06-D3(BJ)": {"highest_filled": -5.2, "lowest_empty": -3.89}}, "dipole_e_Å": 0.43}, {"state": "the leaving gas", "is": "a molecule of HCl", "lengths_Å": {"Cl304–H303": 1.28}, "stiff_vibrations_per_cm": [2970], "bonded_neighbours_Å": {"H303": "Cl304 1.28", "Cl304": "H303 1.28"}, "loewdin_charges_e": {"H303": 0.28, "Cl304": -0.19, "mean of all atoms": 0.05}, "homo_lumo_gap_eV": {"r²SCAN+rVV10": 7.77, "HSE06-D3(BJ)": 8.29}}]}, "structures": {"about": "Positions in Å of the reacting groups and the atoms that hold them, with the vacuum along +z. The slab is periodic in its plane, so two bonded atoms may be printed a cell apart. The minima and saddles are r²SCAN+rVV10's.", "the path's start": "Si3 8.42 15.51 15.04; Si4 10.82 15.44 15.04; Ge27 7.74 13.62 13.75; Ge28 11.47 13.48 13.82; Si58 5.71 13.48 12.48; Si59 9.63 13.38 12.32; Si60 13.47 13.48 12.49; H303 11.46 12.23 14.71; Cl304 7.75 11.96 15.19", "the saddle": "Si3 8.48 15.53 15.01; Si4 10.88 15.33 14.98; Ge27 7.79 13.79 13.53; Ge28 11.48 13.12 14.10; Si58 5.68 13.46 12.46; Si59 9.81 13.36 12.38; Si60 13.36 13.48 12.56; H303 8.64 11.14 15.06; Cl304 7.91 12.07 15.60", "the path's end": "Si3 8.48 15.49 15.02; Si4 10.88 15.32 14.98; Ge27 7.78 13.73 13.56; Ge28 11.49 13.10 14.10; Si58 5.68 13.46 12.46; Si59 9.81 13.36 12.39; Si60 13.36 13.49 12.56; H303 7.72 10.76 15.10; Cl304 7.70 12.04 15.54"}, "notes_on_the_results": {"doubts": ["A further relaxation, which began with an unpaired electron on each lone dangling bond, lowered the surface after the step by 0.23 eV in r²SCAN+rVV10, and the values use that form. The way to it wasn't calculated, and any other state with two such bonds may be too high by about as much.", "The total spin changes between the path's end and the products apart. The crossing between the spin states wasn't calculated, and may lie higher or slow the step.", "At the saddle none of the step's own bonds is clearly forming or breaking: each is either well beyond a bond's length or little changed by the unstable mode, in which H303 moves most. So it's either a very loose saddle or that of another motion on the way, such as a group's turning. Values that rest on it are this path's, and a better path may lie lower.", "The program warned of the electronic state or energy of the surface after the step (changed order)."]}, "run_times": ["relaxations with the learned potential PET-MAD and D3(BJ) (304 atoms): 63 s on 8 vCPUs (AMD EPYC).", "search for the step's paths with the learned potential PET-MAD and D3(BJ) (304 atoms): 2,899 s on 16 vCPUs (AMD EPYC).", "r²SCAN+rVV10 relaxation in our DFT code, with the learned potential PET-MAD choosing the steps, 6 runs (302 to 304 atoms): 126 to 721 s each on 16 vCPUs (AMD EPYC, Intel Xeon).", "a run of our DFT code that needed more memory, 11 runs (302 to 304 atoms): 175 to 527 s each on 16 vCPUs (AMD EPYC, Intel Xeon).", "r²SCAN+rVV10 single point in our DFT code, with a search for lower electronic states, 9 runs (302 to 304 atoms): 151 to 2,544 s each on 32 vCPUs (AMD EPYC, Intel Xeon).", "r²SCAN+rVV10 search for saddles and their ends in our DFT code, with the learned potential PET-MAD choosing the steps (304 atoms): 10,778 s on 16 vCPUs (AMD EPYC).", "r²SCAN+rVV10 relaxation of a molecule in our DFT code, with the learned potential PET-MAD choosing the steps (2 atoms): 30 s on 8 vCPUs (AMD EPYC).", "r²SCAN+rVV10 single point of a molecule in our DFT code, with a search for lower electronic states (2 atoms): 19 s on 8 vCPUs (AMD EPYC).", "rev-vdW-DF2 single point of a molecule in our DFT code, with a search for lower electronic states (2 atoms): 18 s on 8 vCPUs (AMD EPYC).", "RPBE single point of a molecule in our DFT code, with a search for lower electronic states (2 atoms): 10 s on 8 vCPUs (AMD EPYC).", "HSE06-D3(BJ) single point of a molecule in our DFT code, with a search for lower electronic states (2 atoms): 16 s on 8 vCPUs (AMD EPYC).", "rev-vdW-DF2 single point in our DFT code, with a search for lower electronic states (304 atoms): 175 s on 32 vCPUs (AMD EPYC).", "RPBE single point in our DFT code, with a search for lower electronic states (304 atoms): 230 s on 16 vCPUs (AMD EPYC).", "HSE06-D3(BJ) single point in our DFT code, with a search for lower electronic states (304 atoms): 49 s on one H200.", "rev-vdW-DF2 single points on 3 structures in our DFT code, with a search for lower electronic states (304 atoms): 838 s on 32 vCPUs (Intel Xeon).", "RPBE single points on 3 structures in our DFT code, with a search for lower electronic states (304 atoms): 1,252 s on 16 vCPUs (AMD EPYC).", "HSE06-D3(BJ) single points on 3 structures in our DFT code, with a search for lower electronic states (304 atoms): 5,885 s on 32 vCPUs (Intel Xeon).", "r²SCAN+rVV10 force constants by finite differences in our DFT code, 4 runs (302 to 304 atoms): 2,786 to 7,219 s each on 16 vCPUs (AMD EPYC).", "r²SCAN+rVV10 force constants by finite differences in our DFT code (2 atoms): 40 s on 8 vCPUs (Intel Xeon).", "single points of a molecule or a capped cluster in HSE06-D3(BJ), ωB97M-V, r²SCAN+rVV10, in a triple-zeta basis, in our DFT code, 4 runs (2 to 21 atoms): 7 to 48 s each on 8 vCPUs (AMD EPYC).", "CCSD(T) of a molecule or a capped cluster in a triple-zeta basis, with MP2 in a quadruple-zeta one, in our DFT code, 3 runs (21 atoms): 85 to 144 s each on 32 vCPUs (AMD EPYC, Intel Xeon).", "CCSD(T) of a molecule or a capped cluster in a triple-zeta basis, with MP2 in a quadruple-zeta one, in our DFT code (2 atoms): 7 s on 8 vCPUs (AMD EPYC)."]}